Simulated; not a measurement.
{"formula": "Ba2FeV2O8(OH)", "space_group": "P2_1/m", "property": "dielectric response", "method": {"name": "r²SCAN+U (U = 2.5 eV on Fe and 1 eV on V) finite displacements for the vibrations and the Born charges, by forces and Berry phases, and HSE06 perturbation theory for the electronic permittivity, at 0 K, in its magnetic order", "program": "dft", "known_error": "In our tests of this method on magnetic insulators in which HSE06 gave a value, most of them with a U, the electronic permittivity was typically 5% from the measured one (12 crystals, whose mean errors reached 10%), and the static one typically 7% (15, many measured at room temperature, whose mean errors reached 21%), but no tested crystal was molecular or hydrogen-bonded."}, "notes": ["Perturbation theory here doesn't take r²SCAN with spin, so the electronic permittivity is HSE06's, on the same structure.", "Harmonic stretches of bonds to H lie several per cent above the real ones.", "The indices and the reflectance, at normal incidence, hold well below the gap and above the vibrations, and the polarisability is by Clausius and Mossotti's relation. A single permittivity is a mean over directions, and the single index and the reflectance follow from the mean electronic permittivity. The principal indices are listed lowest first, and the birefringence is their spread.", "Tensors have x along a and y in the plane of a and b, and a Born tensor is that of the atom at its site's listed position, with a row for each direction of the field. An element's sites are numbered in the structure's order.", "The listed frequencies are harmonic, at Γ and transverse, with each degenerate set given once, and a negative one is imaginary. Stability away from Γ wasn't calculated.", "The remaining notes are on the crystal's structure and ground state.", "In our tests on oxides, the gap in r²SCAN with a U missed measured ones by 0.5 eV on average, and was about as often too wide as too narrow.", "r²SCAN+U can choose the wrong magnetic order, or give one to a crystal that really has none."], "caution": "Some of these results are doubtful; see the notes after them.", "structure": {"cell": {"a": 7.876, "b": 6.173, "c": 9.205, "beta": 113.13}, "sites": [["Ba", "2e", 0.2622, 0.25, 0.7533], ["Ba", "2e", 0.6783, 0.25, 0.589], ["Fe", "2a", 0, 0, 0], ["V", "2e", 0.0473, 0.25, 0.3345], ["V", "2e", 0.4369, 0.25, 0.1719], ["O", "2e", 0.1915, 0.25, 0.0479], ["O", "2e", 0.2703, 0.25, 0.4579], ["O", "2e", 0.5519, 0.25, 0.0521], ["O", "2e", 0.8225, 0.25, 0.9312], ["O", "2e", 0.9232, 0.25, 0.4461], ["O", "4f", 0.0053, 0.0144, 0.2191], ["O", "4f", 0.4986, 0.031, 0.2912], ["H", "2e", 0.7283, 0.25, 0.9767]], "relaxed_in": "r²SCAN+U (U = 2.5 eV on Fe and 1 eV on V)", "starting_structure": "a measured one from the Crystallography Open Database"}, "values": {"static_permittivity": null, "electronic_permittivity": 3.71, "ionic_permittivity": null, "refractive_index": 1.92, "principal_refractive_indices": [1.888, 1.914, 1.972], "birefringence": 0.084, "reflectance_below_the_gap": 0.1, "electronic_polarisability_Å3_per_formula_unit": 23.3, "static_permittivity_tensor": null, "electronic_permittivity_tensor": [[3.6, 0, -0.11], [0, 3.66, 0], [-0.11, 0, 3.85]], "born_charges_e": [{"site": "Ba1", "mean": 2.84, "tensor": [[2.71, 0, -0.12], [0, 2.87, 0], [0.19, 0, 2.94]]}, {"site": "Ba2", "mean": 3.04, "tensor": [[3.05, 0, -0.03], [0, 2.8, 0], [-0.25, 0, 3.28]]}, {"site": "Fe", "mean": 3.85, "tensor": [[3.34, 0.61, -0.22], [-0.39, 4.11, 0.98], [-0.44, 0.57, 4.1]]}, {"site": "V1", "mean": 3.66, "tensor": [[3.34, 0, -0.39], [0, 3.65, 0], [-0.18, 0, 3.99]]}, {"site": "V2", "mean": 3.6, "tensor": [[3.78, 0, 0.2], [0, 3.31, 0], [0.05, 0, 3.71]]}, {"site": "O1", "mean": -2.3, "tensor": [[-3.26, 0, -1.14], [0, -1.81, 0], [-1.11, 0, -1.84]]}, {"site": "O2", "mean": -1.82, "tensor": [[-2.12, 0, -0.86], [0, -1.08, 0], [-1.1, 0, -2.24]]}, {"site": "O3", "mean": -1.78, "tensor": [[-2.6, 0, 1.12], [0, -0.79, 0], [0.96, 0, -1.94]]}, {"site": "O4", "mean": -1.86, "tensor": [[-2.0, 0, -0.04], [0, -2.16, 0], [0.1, 0, -1.41]]}, {"site": "O5", "mean": -1.81, "tensor": [[-2.62, 0, 1.17], [0, -0.87, 0], [1.32, 0, -1.94]]}, {"site": "O6", "mean": -2.14, "tensor": [[-1.21, 0, 0.41], [0.09, -2.57, -1.17], [0.4, -1.13, -2.63]]}, {"site": "O7", "mean": -1.93, "tensor": [[-1.32, 0.12, -0.04], [0.07, -2.58, 1.05], [-0.01, 1.11, -1.9]]}, {"site": "H", "mean": 0.71, "tensor": [[1.43, 0, -0.43], [0, 0.27, 0], [-0.32, 0, 0.43]]}], "infrared_active_frequencies_cm-1": [-13, 79, 83, 95, 102, 114, 122, 126, 131, 152, 159, 164, 178, 188, 201, 214, 227, 239, 244, 249, 289, 291, 328, 345, 353, 355, 376, 381, 397, 414, 421, 423, 439, 508, 666, 724, 773, 837, 851, 866, 884, 894, 914, 1008, 3331], "permittivity_that_each_adds": null, "other_optical_frequencies_cm-1": [44, 76, 82, 92, 97, 118, 131, 131, 145, 148, 165, 166, 172, 184, 194, 228, 234, 262, 278, 315, 340, 349, 364, 368, 378, 383, 390, 408, 432, 456, 492, 695, 761, 813, 841, 862, 871, 881, 888, 926, 1007, 3339], "highest_polar_longitudinal_frequency_cm-1": 3356}, "ground_state": {"method": "r²SCAN+U", "program": "dft", "energy_above_hull_meV_per_atom": 0, "magnetic_order": "antiferromagnetic"}, "notes_on_the_results": {"notes": ["The static permittivity is too unsure to count as a result. A polar vibration, at 13i cm⁻¹, is too near zero to tell whether the crystal would distort, since for such a vibration a real frequency under 22 cm⁻¹ can't be told from an imaginary one. From the electrons and the real vibrations alone, the static permittivity would be 13.5 along b, and from 9.68 to 13.1 in the plane of a and c, with a mean of 12.1. That leaves out a polar vibration that came out imaginary or at zero, so a real crystal's value may be far higher for a field along that vibration's dipole.", "The lowest optical vibration's kinetic energy is 60% Ba and 37% O, and the highest one's 94% H.", "By site, the lowest vibration's kinetic energy is 43% Ba1, 17% Ba2 and 15% O3.", "The structure's symmetry forbids piezoelectricity.", "For comparison, the crystal was relaxed again and calculated wholly in PBEsol, with a U of 3.5 eV on Fe and 2.4 eV on V. Its volume there is 2.1% smaller. Its gap on the k-mesh is then 2.24 eV. That gives a mean electronic permittivity of 4.34 and no firm static one, with the lowest vibration at 23i cm⁻¹. That relaxation, and any run in PBEsol with phonons or Berry phases, count in this record's times, but not in its values."]}, "run_times": {"this_property": ["r²SCAN+U finite-difference Γ-point phonons with their ground state (30 atoms, 36 k-points, spin-polarised): 27 min on 16 vCPUs (AMD EPYC).", "r²SCAN+U single point with Berry-phase polarisation, 56 runs (30 atoms, 80 k-points, spin-polarised): 32 s to 1.8 min each on 16 vCPUs, summing to 52 min.", "HSE06 single point (30 atoms, 18 k-points, spin-polarised): 52 s on 16 vCPUs (AMD EPYC).", "HSE06 DFPT permittivity and Born charges with their ground state (30 atoms, 18 k-points, further k-points of its own for the field's response, spin-polarised): 9.5 min on 32 vCPUs (AMD EPYC).", "PBEsol+U single point, 2 runs (30 atoms, spin-polarised): 12 s (24 k-points) and 31 s (100 k-points) on 16 vCPUs (AMD EPYC).", "PBEsol+U relaxation (30 atoms, 24 k-points, spin-polarised, 7 steps): 21 s on 16 vCPUs (AMD EPYC).", "PBEsol+U single point with band energies, 2 runs (30 atoms, 100 k-points, spin-polarised): 52 s (bands at 112 k-points) and 56 s (bands at 71 k-points) on 16 vCPUs (AMD EPYC).", "PBEsol+U DFPT Γ-point phonons, permittivity and Born charges with their ground state (30 atoms, 36 k-points, further k-points of its own for the field's response, spin-polarised): 4.3 min on 16 vCPUs (AMD EPYC).", "Together these used 28 vCPU-hours."]}}